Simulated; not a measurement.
{"formula": "NiNbO4", "space_group": "P2/c", "property": "effective masses", "method": {"name": "r²SCAN+U without spin–orbit coupling or phonons, as the bare bands' conductivity masses, averaged over each edge's carriers at 300 K", "program": "The DFT code and BoltzTraP2 26.3.1", "known_error": "We have no test on magnets, whose masses depend strongly on the functional and the U."}, "notes": ["A carrier's mass is the harmonic mean over directions.", "The distance to the next band is the least at one k-point, among the states within 0.1 eV of the edge.", "A density-of-states mass is that of one band with both spins which would hold as many carriers.", "The moments are held in their order, which a real crystal may have lost at 300 K. Another order, even of nearly the same energy, can halve or double a heavy mass.", "These masses can depend strongly on the U, and with the same U two codes differed by a quarter in one of our tests. Real carriers in such a crystal may hop as small polarons, which are left out.", "Coordinates of k are in the reciprocal axes of the conventional cell.", "The remaining notes are on the crystal's structure and ground state.", "In our tests on oxides, the gap in r²SCAN with a U missed measured ones by 0.5 eV on average, and was about as often too wide as too narrow.", "r²SCAN+U can choose the wrong magnetic order, or give one to a crystal that really has none."], "caution": "Some of these results are doubtful; see the notes after them.", "values": {"electron_mass_mₑ": 0.84, "electron_masses_by_direction_mₑ": {"at 12° from [101]": 0.44, "along b": 0.87, "at 6° from [10−1]": 8.0}, "electron_density_of_states_mass_mₑ": 1.7, "effective_density_of_conduction_states_at_300_K_per_cm3": 5.3e+19, "conduction_bottom_at": "Γ", "distance_to_the_next_conduction_band_of_its_spin_eV": 0.38, "distance_to_the_conduction_bottom_of_the_other_spin_eV": 1.8, "hole_mass_mₑ": 2.5, "hole_masses_by_direction_mₑ": {"along b": 2.1, "at 8° from [10−1]": 2.3, "at 2° from [101]": 3.2}, "hole_density_of_states_mass_mₑ": 2.5, "effective_density_of_valence_states_at_300_K_per_cm3": 1e+20, "valence_top_at": "near k = (0.3, 0, 0.16)", "distance_to_the_next_valence_band_of_its_spin_eV": 0.2, "distance_to_the_valence_top_of_the_other_spin_eV": 0.22}, "structure": {"cell": {"a": 4.539, "b": 5.45, "c": 5.043, "beta": 94.22}, "sites": [["Ni", "2e", 0, 0.1501, 0.25], ["Nb", "2f", 0.5, 0.6889, 0.25], ["O", "4g", 0.231, 0.1024, 0.9116], ["O", "4g", 0.2686, 0.3867, 0.4145]], "relaxed_in": "r²SCAN+U (U = 2.4 eV on Ni)", "starting_structure": "a calculated one from the Alexandria database"}, "ground_state": {"method": "r²SCAN+U", "program": "dft", "energy_above_hull_meV_per_atom": 109, "magnetic_order": "ferromagnetic"}, "notes_on_the_results": {"notes": ["HSE06 puts the conduction bottom near k = (0.12, 0, −0.17), so the electrons' masses may differ from these.", "The gap of these bands, 0.19 eV, is well under HSE06's, 1.48, but HSE06 can overstate the gaps of such compounds, so either may be the nearer.", "The real crystal may be a metal, without these band edges."]}, "run_times": {"this_property": ["r²SCAN+U single point with band energies, 6 runs (12 atoms, 336 k-points, spin-polarised): from 15 s (bands at 2 k-points) to 29 s (bands at 305 k-points) on 16 vCPUs (AMD EPYC), summing to 2.2 min.", "BoltzTraP2, band interpolation and Boltzmann transport (12 atoms, 8 bands, 660 irreducible k-points): 11 s on 4 vCPUs (AMD EPYC).", "Together these used 36 vCPU-minutes."]}}